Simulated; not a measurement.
{"formula": "CuAlGeS4", "space_group": "I-4", "property": "relaxed structure and formation energy", "method": {"name": "r²SCAN", "program": "dft", "known_error": "On compounds other than oxides and halides in our tests, it missed measured formation enthalpies by 0.06 eV per atom and volumes by 1.6% on average. Its competing phases and elements may have used any of our builds. Put on one zero, their energies agreed within 0.13 meV per atom in nine of ten, but about one magnetic run in fifty ended in another state."}, "notes": ["A learned potential took the relaxation's first steps, and DFT finished it. No distortion of lower symmetry was looked for, except any that an order of spins or orbitals brings, so the crystal may be unstable against one.", "The hull is built from a list of measured and predicted phases of these elements, in the same method. Most of those were relaxed by a learned potential and then loosely by DFT, which in a few left the potential's cell as it was.", "In our tests the cohesive energies of 22 transition metals missed by 0.4 eV per atom on average, and a compound carries its elements' errors in proportion.", "The formation energy is relative to fcc Cu, fcc Al, diamond Ge and orthorhombic S₈.", "Our list of phases has no other structure of this formula, so none was compared.", "r²SCAN puts Cu's and Ag's filled d levels too high, so such a compound's gap is typically 0.6 to 1.1 eV too narrow, and can close."], "values": {"formation_energy_eV_per_atom": -0.725, "energy_above_hull_meV_per_atom": 3, "cohesive_energy_eV_per_atom": 4.04, "band_gap_eV": 2.02, "gap_is_direct": false, "least_direct_gap_eV": 2.11, "density_g_per_cm3": 3.44, "volume_Å3_per_atom": 20.09, "magnetic_order": "none", "dimensions_of_bonding": 3, "is_polar": false, "nearest_neighbours_Å": {"Ge–S": 2.24, "Al–S": 2.26, "Cu–S": 2.31}, "neighbours": {"Cu": "4 S at 2.31 Å [CuS₄ tetrahedron]", "Al": "4 S at 2.26 Å [AlS₄ tetrahedron, angles 107 to 114°]", "Ge": "4 S at 2.24 Å [GeS₄ tetrahedron]", "S": "1 Ge at 2.24 Å, 1 Al at 2.26 Å and 1 Cu at 2.31 Å"}, "shortest_distances_of_other_pairs_Å": {"Cu–Al": 3.66, "Al–Ge": 3.66, "Cu–Ge": 3.72}, "lowest_mixture_of_other_formulas": [{"formula": "CuAlS2", "space_group": "I-42d", "share_of_atoms": 0.571, "formation_energy_eV_per_atom": -0.971, "structure_is_from": "the Materials Project"}, {"formula": "GeS2", "space_group": "P2_1/c", "share_of_atoms": 0.429, "formation_energy_eV_per_atom": -0.402, "structure_is_from": "the Materials Project"}], "energy_above_that_mixture_meV_per_atom": 3}, "measured": ["Measured on CuAlGeS4 (tetragonal): density 3.35 g/cm³ (directly measured density).", "Measured on CuAlGeS4 (tetragonal): density 3.35 g/cm³ (directly measured).", "Measured on CuAlGeS4 (tetragonal): density 3.4 g/cm³ (calculated from lattice parameters, X-ray)."], "structure": {"cell": {"a": 5.255, "c": 10.185}, "sites": [["Cu", "2a", 0, 0, 0], ["Al", "2c", 0, 0.5, 0.25], ["Ge", "2b", 0, 0, 0.5], ["S", "8g", 0.2391, 0.2496, 0.6287]], "relaxed_in": "r²SCAN", "before_relaxation": {"source": "a guess, made by putting other elements into another crystal's structure, and relaxing or resizing it with learned potentials", "space_group": "I-4", "cell": {"a": 5.262, "c": 10.157}, "sites": [["Cu", "2a", 0, 0, 0], ["Al", "2c", 0, 0.5, 0.25], ["Ge", "2b", 0, 0, 0.5], ["S", "8g", 0.2386, 0.2493, 0.6288]]}}, "notes_on_the_results": {"notes": ["Through its 4 S, Cu shares corners with 4 Al and 4 Ge. Through its 4 S, Al shares corners with 4 Cu and 4 Ge. Through its 4 S, Ge shares corners with 4 Cu and 4 Al.", "The relaxed crystal is itself among the listed phases, one built by analogy with a form of CuAlGeSe₄.", "No moments survive from a start with parallel spins.", "The band gap is indirect, from Γ to the zone-boundary point k = (0.5, 0.5, 0). The least direct gap lies at the zone-boundary point k = (0.5, 0.5, 0). Here k is in the reciprocal axes of the conventional cell."]}, "run_times": {"relaxation_and_ground_state": ["The learned potential PET-MAD, first guess at the structure, which DFT may not use (7 atoms): 11 s on 4 vCPUs (AMD EPYC).", "r²SCAN single point, 2 runs (7 atoms): 7 s (245 k-points) and 10 s (75 k-points, spin-polarised) on 4 vCPUs (AMD EPYC).", "r²SCAN relaxation (7 atoms, 75 k-points, 4 steps): 10 s on 4 vCPUs (AMD EPYC).", "r²SCAN single point with band energies, 2 runs (7 atoms, 75 k-points): 10 s (bands at 33 k-points) and 18 s (bands at 80 k-points) on 4 vCPUs (AMD EPYC).", "Together these used 4.4 vCPU-minutes."]}}